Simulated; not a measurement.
{"formula": "Ga7AlSb8", "space_group": "F-43m", "property": "refractive index and optical absorption", "method": {"name": "r²SCAN+rVV10 by independent particles, moved to HSE06's gap, without excitons, local fields, phonons or spin–orbit coupling", "program": "dft", "known_error": "In our tests on 54 crystals with direct gaps over 1.2 eV, it missed the refractive index measured below the gap by 3% on average, while Abbe numbers were about a quarter too high, and absorption near the edge was often only half the measured."}, "notes": ["The remaining notes are on the crystal's structure and ground state.", "Without spin–orbit coupling, a narrow gap in r²SCAN+rVV10 of a compound of Sb, Te, Hg or Tl can be too wide as well as too narrow.", "With spin–orbit coupling a gap in r²SCAN+rVV10 is usually too narrow, so it needn't be nearer the real one than the gap without."], "caution": "Some of these results are doubtful; see the notes after them.", "values": {"refractive_index_at_long_wavelengths": 3.63, "electronic_permittivity": 13.2, "refractive_index_at_589_nm": 4.77, "abbe_number": null, "onset_of_direct_absorption_at_1_per_μm_eV": 0.99, "onset_above_band_gap_eV": 0.06, "onset_of_direct_absorption_at_10_per_μm_eV": 2.08, "direct_absorption_at_589_nm_per_μm": 11, "efficiency_of_an_ideal_solar_cell_0.5_μm_thick_by_direct_absorption_percent": 27.7}, "structure": {"cell": {"a": 12.222}, "sites": [["Ga", "4a", 0, 0, 0], ["Ga", "24g", 0.0002, 0.25, 0.25], ["Al", "4b", 0.5, 0.5, 0.5], ["Sb", "16e", 0.3746, 0.3746, 0.3746], ["Sb", "16e", 0.875, 0.875, 0.875]], "relaxed_in": "r²SCAN+rVV10", "starting_structure": "an ordered model of a disordered alloy, made by putting other elements into a structure from the Materials Project or the Crystallography Open Database and relaxing it with the learned potential PET-OMat"}, "ground_state": {"method": "r²SCAN+rVV10", "program": "dft", "energy_above_hull_meV_per_atom": 1, "magnetic_order": "none"}, "notes_on_the_results": {"notes": ["Every transition is moved up by 0.35 eV, which makes the least direct gap 0.93 eV, as in HSE06. That is also its band gap.", "The transition across r²SCAN+rVV10's least direct gap, at Γ, is allowed: its Kane energy 2|p|²/m is 15.38 eV, as a mean over polarisations. That is summed over the 3 transitions within about 0.03 eV of the lowest.", "Up to 8 eV, the mean ε₂, smoothed, has peaks of 16 at 2.4 eV and 31 at 4.2 eV.", "Light of 589 nm lies above the direct gap, so the index there is the real part of a complex one, which we haven't tested and which can change fast with the wavelength. The index doesn't rise from 656 nm to 486, where it is 4.37 and 4.15, so it has no Abbe number.", "Sunlight (AM1.5G) offers 51.7 mA/cm² above the band gap of 0.93 eV, of which a film 500 nm thick on a mirror, with no reflection at its front, absorbs 46.9. With only the radiative loss of a perfect absorber with that gap, a film's efficiency would be 27.7%.", "Spin–orbit coupling, which is left out, narrows the band gap by 0.24 eV, and may move the onsets by as much.", "The onsets share the error of HSE06's gap. In our tests on 27 semiconductors to which it gave under 1 eV, HSE06 missed the measured gap by 0.2 eV on average."]}, "run_times": {"this_property": ["HSE06 single point with band energies (16 atoms, 4×4×4 k-mesh, bands at 1 k-point): 1.8 min on 16 vCPUs (AMD EPYC).", "r²SCAN+rVV10 single point with independent-particle optics, 2 runs (16 atoms, 4×4×4 k-mesh): 33 s (1 k-point for the optics, 26 empty bands) and 5.3 min (81 empty bands) on 4 vCPUs (AMD EPYC).", "Together these used 52 vCPU-minutes."]}}